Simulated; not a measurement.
{"material": "amorphous SiO₂/largely crystalline HfO₂ with an oxide layer of 75% W and 25% Rb", "family": "dipole layers between amorphous silica and largely crystalline hafnia", "design": {"dopant": "W", "codopant": "Rb", "share": 25}, "added_cations_1e14_per_cm2": {"Rb": 1.81, "W": 5.44}, "method": "Learned potentials made this structure. NEP89 quenched the two films, and PET-MAD relaxed them, and then, with every mass set to 25 u, melted the middle of the stack at 5000 K, held it at 3200 K for 4.5 ps, cooled it to 1400 K in 9 ps and then to 100 K, and relaxed it. r²SCAN at 500 eV (PAW, Γ point, dipole correction) then relaxed it for up to 12 steps, towards 0.12 eV/Å. Atoms tagged 0 stayed where the potentials put them, and those tagged 2 moved as one body. The undoped stacks' and crystalline oxides' values were calculated beforehand in the DFT code, with the same PAW files. A threshold shift is the vacuum step of a blank, which is the same stack with a layer of HfO₂, less this stack's.", "check_against_measurements": "This method missed its check: for six elements, differences between mean shifts were 0.32 V off, where 0.25 was allowed and predicting no change gives 0.44. That supports a large change's direction, and not its size. The other quantities are unchecked. No measured shift was compared for Rb. No measured shift was compared for W.", "limits": "There is no silicon channel, gate metal or fixed charge, and the layer was put at the interface by hand. The potentials have no explicit long-range electrostatics. PET-MAD's energies favour large dipoles more than r²SCAN's do, so it probably exaggerates differences between layers. The slab's free faces can set its gap. The melt's height is fixed by an assumed volume for each oxide, which the added thickness mostly repeats.", "note": "This is one small glass. Its step scatters from glass to glass by 0.6 to 1.2 V, depending on the layer, so only the mean of many is a prediction. A state's shares are as the DFT code divides it among the atoms, and another division would give other shares.", "zero_of_the_shifts": "The blank only adds HfO₂ to HfO₂, which should shift nothing, yet its vacuum step lies 0.26 ± 0.05 V from that of the stack with no layer, for an unknown cause. So the zero of these shifts is unsure by about that much, and those from the blank were mostly more negative than the measured ones.", "threshold_shift_of_all_cells_V": {"mean": -0.943, "standard_error": 0.091, "cells": 125, "mean_from_the_stack_with_no_layer": -0.665}, "r2SCAN": {"vacuum_step_hafnia_less_silica_eV": -2.207, "slab_gap_eV": 1.014, "highest_filled_state_shares": {"O": 0.91, "Si": 0.06, "Hf": 0.0, "W": 0.0, "Rb": 0.03}, "lowest_empty_state_shares": {"O": 0.36, "Si": 0.0, "Hf": 0.06, "W": 0.58, "Rb": 0.0}, "threshold_shift_V": 1.036, "largest_force_left_eV_per_angstrom": 0.102, "dopants": {"Rb": {"effective_coordination_number": 5.29, "oxygen_bond_angstrom": 2.889, "share_of_its_oxygens_on_Si": 0.5, "share_of_its_oxygens_on_Hf": 0.17}, "W": {"effective_coordination_number": 4.46, "oxygen_bond_angstrom": 1.824, "share_of_its_oxygens_on_Si": 0.08, "share_of_its_oxygens_on_Hf": 0.62}}, "Si_O_Si_bridges": 46, "oxygens_on_one_Si": 4, "O_O_bonds": 0}, "structure_from_the_learned_potentials": {"cell_angstrom": [10.5, 10.5, 30.0], "elements": "O O O O O Si Si O O O O O O O Si O O Si O O O Si Si Si Si O O Si O O O Si O Si O O O O O O O Si O O O Si O Si O O Si Si O O Si O Si O O Si Si O O O Si O Si O O Si O Si Hf Hf Hf Hf Hf O O O O Hf O O Hf O Hf Hf Hf O O O O Hf O Hf O O O O O O O O O O O O O O O Hf Hf O Hf O Hf O O O Hf O Hf O O O O Hf O Hf O Hf Hf Hf O O O O O O O O O Hf O O O O O O O O W O O W O W O O Rb W W Rb O W O O O O O", "tags": "111011110011111000011110100010110000011011011000010000010010110001100001212121212122212122111222111222212211211212212212111122111111212212212211111111111111111111111111111", "positions_angstrom": [[2.692, 8.9, 12.834], [2.338, 7.846, 10.372], [4.792, 5.405, 10.593], [6.349, 4.383, 5.589], [6.913, 8.62, 9.426], [2.074, 7.661, 11.96], [1.145, 0.676, 10.603], [2.857, 10.07, 17.458], [3.03, 7.819, 5.941], [0.044, 4.913, 8.319], [9.467, 8.5, 9.729], [7.422, 5.086, 11.013], [9.924, 5.501, 11.144], [6.34, 3.413, 9.613], [2.27, 10.488, 13.055], [4.617, 9.996, 6.109], [5.6, 1.878, 5.595], [1.66, 4.864, 8.376], [2.139, 3.711, 7.343], [2.756, 6.18, 12.186], [8.892, 3.515, 12.517], [8.087, 8.87, 10.6], [2.471, 8.974, 9.226], [7.954, 4.515, 5.853], [6.228, 5.037, 9.912], [3.749, 8.804, 8.29], [10.024, 2.492, 7.275], [2.183, 3.877, 5.722], [7.915, 10.256, 11.253], [4.959, 3.397, 7.668], [0.902, 0.157, 12.137], [8.831, 4.283, 11.062], [3.728, 3.622, 5.292], [8.817, 10.15, 5.989], [9.662, 0.844, 5.257], [1.021, 2.878, 5.127], [1.15, 9.013, 8.288], [1.971, 0.416, 14.566], [6.431, 6.158, 8.776], [2.187, 6.271, 7.78], [10.428, 0.421, 9.62], [3.312, 5.07, 11.108], [5.723, 0.973, 8.068], [0.496, 7.576, 12.344], [2.458, 10.375, 10.024], [6.803, 7.678, 8.14], [1.872, 5.429, 5.314], [10.202, 9.527, 8.772], [5.679, 7.827, 6.971], [4.238, 2.024, 9.992], [5.149, 3.364, 6.04], [10.038, 2.383, 5.647], [9.385, 9.998, 7.49], [8.171, 4.303, 7.468], [5.798, 0.552, 6.486], [2.306, 4.79, 9.858], [9.48, 3.697, 8.216], [8.848, 3.365, 5.107], [1.691, 2.191, 10.705], [4.233, 8.568, 6.776], [9.612, 6.746, 12.146], [9.145, 3.344, 9.772], [7.244, 10.468, 6.106], [8.555, 5.945, 5.336], [9.135, 7.288, 6.056], [3.401, 3.666, 11.952], [5.342, 2.374, 8.862], [8.223, 7.359, 7.415], [0.26, 7.228, 6.233], [1.817, 6.752, 6.269], [8.934, 8.699, 5.254], [3.241, 2.202, 11.25], [0.956, 1.382, 24.457], [7.279, 6.268, 18.964], [3.55, 3.133, 23.372], [10.396, 8.498, 20.814], [8.799, 6.633, 23.349], [6.618, 1.625, 19.265], [2.434, 4.881, 23.076], [3.847, 6.578, 21.255], [7.679, 4.884, 23.064], [2.592, 2.928, 19.237], [4.921, 3.137, 24.846], [7.363, 10.127, 24.882], [6.215, 1.381, 24.468], [6.47, 3.112, 21.178], [3.551, 6.634, 23.369], [2.59, 6.702, 19.589], [8.797, 10.132, 23.348], [2.108, 3.13, 24.893], [8.218, 2.24, 14.885], [1.164, 6.623, 21.062], [3.909, 8.311, 19.394], [6.216, 4.882, 24.466], [10.165, 3.132, 24.824], [0.96, 4.88, 24.459], [1.142, 10.123, 21.026], [6.374, 10.154, 20.818], [1.325, 1.2, 19.12], [4.96, 1.389, 22.887], [4.961, 8.383, 22.885], [7.364, 6.633, 24.88], [2.106, 6.633, 24.886], [6.315, 4.384, 19.148], [7.68, 8.382, 23.061], [10.208, 1.386, 22.867], [8.723, 6.774, 17.56], [1.31, 8.358, 19.141], [10.208, 8.386, 22.869], [8.699, 4.788, 19.484], [2.442, 2.906, 17.283], [6.217, 8.38, 24.464], [10.325, 5.11, 20.739], [7.364, 3.134, 24.882], [0.96, 8.384, 24.456], [2.902, 6.569, 17.433], [3.549, 10.136, 23.368], [4.92, 10.136, 24.84], [0.107, 1.546, 16.456], [2.105, 10.133, 24.89], [2.64, 10.087, 19.519], [9.106, 6.784, 21.125], [5.194, 1.34, 20.805], [6.957, 8.267, 19.325], [10.166, 6.634, 24.823], [4.92, 6.634, 24.845], [3.832, 3.048, 21.213], [5.378, 8.322, 20.771], [8.111, 3.144, 17.692], [5.002, 4.773, 20.778], [6.267, 6.414, 20.753], [2.14, 1.097, 16.477], [8.797, 3.133, 23.349], [0.003, 1.375, 20.711], [2.432, 1.385, 23.074], [10.208, 4.881, 22.871], [0.953, 3.359, 20.442], [2.435, 8.386, 23.076], [4.958, 4.887, 22.886], [9.061, 10.115, 21.128], [10.164, 10.138, 24.822], [7.679, 1.382, 23.071], [3.45, 4.833, 19.39], [7.682, 10.201, 19.191], [3.366, 1.043, 12.396], [9.466, 8.909, 18.879], [8.996, 1.539, 19.404], [9.811, 4.071, 15.584], [5.856, 10.13, 17.904], [3.856, 1.329, 19.305], [0.567, 5.969, 18.707], [8.22, 0.438, 17.125], [7.74, 3.095, 19.747], [4.394, 8.475, 15.803], [8.348, 7.678, 11.773], [8.862, 1.98, 16.537], [7.138, 4.771, 14.843], [10.339, 7.5, 17.892], [9.021, 3.125, 21.23], [0.46, 7.932, 16.365], [2.069, 4.284, 14.572], [4.383, 6.773, 16.492], [5.045, 10.198, 16.331], [8.806, 10.156, 13.688], [5.831, 6.428, 17.491], [8.67, 4.333, 14.251], [3.878, 10.139, 21.234], [9.29, 5.979, 13.587], [6.332, 10.238, 15.206], [4.192, 1.235, 15.954], [4.281, 5.701, 15.162]]}, "structure_after_r2SCAN": {"cell_angstrom": [10.5, 10.5, 30.0], "elements": "O O O O O Si Si O O O O O O O Si O O Si O O O Si Si Si Si O O Si O O O Si O Si O O O O O O O Si O O O Si O Si O O Si Si O O Si O Si O O Si Si O O O Si O Si O O Si O Si Hf Hf Hf Hf Hf O O O O Hf O O Hf O Hf Hf Hf O O O O Hf O Hf O O O O O O O O O O O O O O O Hf Hf O Hf O Hf O O O Hf O Hf O O O O Hf O Hf O Hf Hf Hf O O O O O O O O O Hf O O O O O O O O W O O W O W O O Rb W W Rb O W O O O O O", "tags": "111011110011111000011110100010110000011011011000010000010010110001100001212121212122212122111222111222212211211212212212111122111111212212212211111111111111111111111111111", "positions_angstrom": [[2.774, 8.835, 12.781], [2.337, 7.802, 10.334], [4.815, 5.372, 10.594], [6.349, 4.383, 5.589], [6.93, 8.611, 9.432], [2.109, 7.617, 11.92], [1.17, 0.648, 10.612], [3.332, 10.014, 17.22], [3.03, 7.819, 5.941], [0.044, 4.913, 8.319], [9.482, 8.478, 9.716], [7.457, 5.074, 10.976], [9.963, 5.481, 11.08], [6.364, 3.4, 9.597], [2.39, 10.424, 13.003], [4.617, 9.996, 6.109], [5.6, 1.878, 5.595], [1.66, 4.864, 8.376], [2.139, 3.711, 7.343], [2.78, 6.143, 12.167], [8.956, 3.472, 12.434], [8.111, 8.844, 10.6], [2.467, 8.957, 9.216], [7.954, 4.515, 5.853], [6.243, 5.024, 9.892], [3.749, 8.804, 8.29], [10.024, 2.492, 7.275], [2.183, 3.877, 5.722], [7.966, 10.208, 11.297], [4.959, 3.397, 7.668], [0.984, 0.118, 12.154], [8.861, 4.271, 11.009], [3.728, 3.622, 5.292], [8.817, 10.15, 5.989], [9.662, 0.844, 5.257], [1.021, 2.878, 5.127], [1.15, 9.013, 8.288], [2.192, 0.308, 14.541], [6.424, 6.156, 8.767], [2.187, 6.271, 7.78], [10.438, 0.4, 9.648], [3.335, 5.028, 11.094], [5.723, 0.973, 8.068], [0.532, 7.548, 12.324], [2.475, 10.348, 10.027], [6.803, 7.678, 8.14], [1.872, 5.429, 5.314], [10.202, 9.527, 8.772], [5.679, 7.827, 6.971], [4.238, 2.037, 9.969], [5.149, 3.364, 6.04], [10.038, 2.383, 5.647], [9.385, 9.998, 7.49], [8.171, 4.303, 7.468], [5.798, 0.552, 6.486], [2.322, 4.76, 9.85], [9.48, 3.697, 8.216], [8.848, 3.365, 5.107], [1.711, 2.162, 10.723], [4.233, 8.568, 6.776], [9.655, 6.71, 12.097], [9.158, 3.299, 9.753], [7.244, 10.468, 6.106], [8.555, 5.945, 5.336], [9.135, 7.288, 6.056], [3.418, 3.639, 11.959], [5.351, 2.373, 8.854], [8.223, 7.359, 7.415], [0.26, 7.228, 6.233], [1.817, 6.752, 6.269], [8.934, 8.699, 5.254], [3.269, 2.184, 11.244], [1.482, 1.35, 24.19], [7.729, 6.214, 18.65], [4.077, 3.1, 23.105], [10.888, 8.468, 20.543], [9.325, 6.6, 23.082], [7.101, 1.567, 19.042], [2.96, 4.849, 22.81], [4.355, 6.557, 20.989], [8.206, 4.851, 22.798], [3.075, 2.915, 19.009], [5.448, 3.104, 24.579], [7.89, 10.094, 24.615], [6.742, 1.348, 24.202], [6.97, 3.087, 20.939], [4.078, 6.602, 23.103], [3.083, 6.664, 19.319], [9.323, 10.1, 23.081], [2.634, 3.098, 24.626], [8.578, 2.137, 14.69], [1.673, 6.579, 20.794], [4.387, 8.268, 19.129], [6.742, 4.85, 24.199], [10.692, 3.1, 24.557], [1.486, 4.847, 24.192], [1.644, 10.085, 20.751], [6.867, 10.095, 20.558], [1.806, 1.143, 18.807], [5.487, 1.356, 22.62], [5.488, 8.35, 22.618], [7.891, 6.6, 24.613], [2.633, 6.6, 24.619], [6.758, 4.344, 18.902], [8.206, 8.349, 22.794], [10.734, 1.353, 22.6], [9.198, 6.739, 17.288], [1.78, 8.301, 18.863], [10.735, 8.354, 22.602], [9.163, 4.757, 19.235], [2.858, 2.948, 17.08], [6.744, 8.347, 24.197], [10.816, 5.082, 20.457], [7.89, 3.101, 24.615], [1.486, 8.351, 24.19], [3.371, 6.501, 17.171], [4.075, 10.103, 23.102], [5.446, 10.103, 24.574], [0.496, 1.619, 16.297], [2.632, 10.1, 24.623], [3.137, 10.039, 19.26], [9.62, 6.756, 20.874], [5.682, 1.288, 20.543], [7.426, 8.216, 19.024], [10.693, 6.601, 24.556], [5.446, 6.602, 24.578], [4.344, 3.016, 20.956], [5.874, 8.279, 20.496], [8.442, 3.109, 17.476], [5.492, 4.753, 20.519], [6.768, 6.381, 20.471], [2.518, 1.099, 16.364], [9.324, 3.101, 23.082], [0.484, 1.332, 20.42], [2.959, 1.352, 22.807], [10.735, 4.848, 22.604], [1.435, 3.314, 20.187], [2.962, 8.354, 22.809], [5.485, 4.855, 22.619], [9.573, 10.094, 20.861], [10.69, 10.106, 24.556], [8.206, 1.349, 22.804], [3.927, 4.803, 19.149], [8.138, 10.137, 18.893], [3.452, 0.998, 12.349], [9.95, 8.874, 18.607], [9.496, 1.532, 19.1], [10.002, 4.027, 15.483], [6.259, 10.098, 17.681], [4.327, 1.298, 19.058], [1.028, 5.909, 18.447], [8.642, 0.37, 16.902], [8.211, 3.052, 19.506], [4.813, 8.456, 15.558], [8.381, 7.629, 11.753], [9.24, 1.952, 16.338], [7.268, 4.559, 14.806], [10.816, 7.447, 17.625], [9.52, 3.071, 20.961], [0.954, 7.815, 16.085], [2.2, 4.569, 14.708], [4.835, 6.744, 16.2], [5.396, 10.202, 16.129], [9.072, 9.978, 13.618], [6.295, 6.383, 17.189], [8.813, 4.244, 14.17], [4.384, 10.096, 20.97], [9.339, 5.927, 13.532], [6.664, 10.289, 14.992], [4.534, 1.245, 15.772], [4.687, 5.707, 14.854]]}, "run_times": ["melt and quench of 2 cells with the learned potential PET-MAD, 64 runs (171 atoms): 2,789 to 5,677 s each on 4 vCPUs (AMD EPYC, Intel Xeon).", "r²SCAN relaxation, 128 runs (171 atoms): 146 to 1,477 s each on 16 vCPUs (AMD EPYC, Intel Xeon).", "HSE06 single point, 4 runs (171 atoms): 483 to 1,180 s each on 16 vCPUs (AMD EPYC, Intel Xeon)."]}